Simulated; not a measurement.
{"formula": "Ta2NbBe9", "space_group": "R-3m", "property": "Bader charges", "method": {"name": "r²SCAN, with Bader's analysis of the density", "program": "our DFT code", "known_error": "In our tests on over 100 crystals, our DFT code's and VASP's mean charges of an element differed by 0.01 e in the median, and by about 0.3 e at most, in perchlorates, where our DFT code's match a calculation with all the electrons."}, "notes": ["Sites are numbered by element in the order of the structure's list, and are given only where an element's atoms differ by 0.05 e or more.", "A Bader charge is not an oxidation state: in a salt it's usually smaller, and in an alloy it also counts how the atoms share the space.", "Our own script averages the atoms' charges, and gives any maximum of the density on a bond between two like atoms of a non-metal or metalloid to those atoms.", "Electrons between the atoms, as in an electride, count as an atom's unless the density has a maximum there.", "The values leave out spin–orbit coupling."], "values": {"mean_charges_e": {"Ta": 0.11, "Nb": 0.64, "Be": -0.1}, "charges_of_unlike_sites_e": {"Be1": 0.66, "Be2": -1.44, "Be3": 0.23}, "mean_basin_volumes_Å3": {"Ta": 17.1, "Nb": 15.9, "Be": 8.4}}, "structure": {"cell": {"a": 4.553, "c": 20.917}, "sites": [["Ta", "6c", 0, 0, 0.1399], ["Nb", "3a", 0, 0, 0], ["Be", "3b", 0, 0, 0.5], ["Be", "6c", 0, 0, 0.3345], ["Be", "18h", 0.1635, 0.8365, 0.2516]], "relaxed_in": "r²SCAN", "starting_structure": "a calculated one from the Open Quantum Materials Database"}, "ground_state": {"method": "r²SCAN", "program": "our DFT code", "energy_above_hull_meV_per_atom": 0, "magnetic_order": "none"}, "run_times": {"this_property": ["Our DFT code, r²SCAN single point with Bader charges (12 atoms, 864 k-points): 56 s on 4 vCPUs (AMD EPYC)."]}}